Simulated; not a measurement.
{"material": "amorphous SiO₂/largely crystalline HfO₂ with an oxide layer of 50% Dy and 50% V", "family": "dipole layers between amorphous silica and largely crystalline hafnia", "design": {"dopant": "Dy", "codopant": "V", "share": 50}, "added_cations_1e14_per_cm2": {"Dy": 3.63, "V": 3.63}, "method": "Learned potentials made this structure. NEP89 quenched the two films, and PET-MAD relaxed them, and then, with every mass set to 25 u, melted the middle of the stack at 5000 K, held it at 3200 K for 4.5 ps, cooled it to 1400 K in 9 ps and then to 100 K, and relaxed it. r²SCAN in our DFT code at 500 eV (PAW, Γ point, dipole correction) then relaxed it for up to 12 steps, towards 0.12 eV/Å. Atoms tagged 0 stayed where the potentials put them, and those tagged 2 moved as one body. The undoped stacks' and crystalline oxides' values were calculated beforehand in our DFT code, with the same PAW files. A threshold shift is the vacuum step of a blank, which is the same stack with a layer of HfO₂, less this stack's. The learned potential is poor for open 4f shells, so it melted Y in place of Dy, and only the DFT relaxation tells the two apart. There Dy is trivalent, with its 4f electrons held in the core, so their levels are left out of the gap.", "check_against_measurements": "This method missed its check: for six elements, differences between mean shifts were 0.32 V off, where 0.25 was allowed and predicting no change gives 0.44. That supports a large change's direction, and not its size. The other quantities are unchecked. Measured with Dy alone, in other stacks: about −0.25 V from a 1 nm cap, of which an unknown share reached the interface (Van Elshocht et al., Journal of Vacuum Science and Technology B 27, 209, 2009). No measured shift was compared for V.", "limits": "There is no silicon channel, gate metal or fixed charge, and the layer was put at the interface by hand. The potentials have no explicit long-range electrostatics. PET-MAD's energies favour large dipoles more than r²SCAN's do, so it probably exaggerates differences between layers. The slab's free faces can set its gap. The melt's height is fixed by an assumed volume for each oxide, which the added thickness mostly repeats.", "note": "This is one small glass. Its step scatters from glass to glass by 0.6 to 1.2 V, depending on the layer, so only the mean of many is a prediction. A state's shares are as our DFT code divides it among the atoms, and another division would give other shares.", "caution": "Some of these results are doubtful; see the notes after them.", "zero_of_the_shifts": "The blank only adds HfO₂ to HfO₂, which should shift nothing, yet its vacuum step lies 0.26 ± 0.05 V from that of the stack with no layer, for an unknown cause. So the zero of these shifts is unsure by about that much, and those from the blank were mostly more negative than the measured ones.", "threshold_shift_of_all_cells_V": {"mean": -0.297, "standard_error": 0.083, "cells": 126, "mean_from_the_stack_with_no_layer": -0.037}, "r2SCAN": {"vacuum_step_hafnia_less_silica_eV": -0.601, "slab_gap_eV": 1.172, "highest_filled_state_shares": {"O": 0.96, "Si": 0.0, "Hf": 0.04, "Dy": 0.0, "V": 0.0}, "lowest_empty_state_shares": {"O": 0.29, "Si": 0.02, "Hf": 0.01, "Dy": 0.0, "V": 0.69}, "threshold_shift_V": -0.861, "largest_force_left_eV_per_angstrom": 0.106, "dopants": {"Dy": {"effective_coordination_number": 5.25, "oxygen_bond_angstrom": 2.264, "share_of_its_oxygens_on_Si": 0.5, "share_of_its_oxygens_on_Hf": 0.4}, "V": {"effective_coordination_number": 3.89, "oxygen_bond_angstrom": 1.718, "share_of_its_oxygens_on_Si": 0.24, "share_of_its_oxygens_on_Hf": 0.53}}, "Si_O_Si_bridges": 42, "oxygens_on_one_Si": 12, "O_O_bonds": 0}, "structure_from_the_learned_potentials": {"cell_angstrom": [10.5, 10.5, 30.0], "elements": "O Si O O O O O O O O O O O Si Si Si O O Si Si O O O O Si Si O Si Si O Si O Si O O O O Si O Si Si O O O Si O O O O O Si O O O O O O O Si O Si O Si O O Si Si Si Si O O O Hf O O Hf Hf O O O O O O O O O O O O Hf O O O Hf O Hf O O O O O O Hf O Hf O O Hf Hf Hf O O Hf O O O Hf Hf O O O O Hf O Hf Hf O Hf O Hf O Hf O O Hf Hf O O O Hf O O O Hf Dy V O O V O O O O O O Dy O Dy O V O O O Dy V O O O", "tags": "011001110001000011001101111100011001001110000010100101100001111000110011111211222221112122211112112122211122112122221122112121221122211222111212111111111111111111111111", "positions_angstrom": [[9.02, 7.674, 6.22], [6.708, 10.379, 11.863], [3.239, 7.034, 11.19], [6.569, 7.898, 8.83], [5.704, 0.952, 7.871], [3.866, 0.012, 14.361], [7.791, 9.998, 13.018], [2.882, 1.735, 9.639], [7.184, 9.766, 6.282], [5.627, 4.313, 5.654], [6.888, 3.154, 7.538], [1.367, 2.938, 11.432], [9.786, 10.264, 6.179], [10.114, 6.482, 6.558], [3.222, 9.884, 6.5], [6.782, 3.162, 5.91], [8.413, 7.856, 10.718], [2.619, 3.826, 18.693], [4.653, 4.762, 6.919], [9.652, 3.538, 6.194], [5.537, 5.692, 10.376], [1.58, 10.145, 10.385], [3.261, 10.345, 8.052], [5.969, 2.931, 9.861], [4.099, 4.476, 14.266], [2.037, 6.737, 10.098], [0.117, 9.23, 12.666], [1.238, 9.091, 11.543], [9.175, 4.836, 8.816], [6.327, 1.685, 5.42], [5.993, 0.391, 6.348], [7.19, 10.096, 10.356], [3.864, 10.404, 12.756], [0.166, 2.249, 6.053], [3.303, 5.57, 6.495], [0.129, 4.925, 12.601], [5.41, 5.811, 7.885], [2.508, 6.942, 6.912], [4.524, 7.539, 13.535], [5.428, 4.142, 10.802], [7.789, 8.766, 9.564], [2.224, 7.022, 8.504], [3.272, 8.268, 6.42], [9.987, 6.098, 8.15], [8.67, 9.215, 6.71], [1.891, 0.118, 5.879], [7.086, 7.11, 13.85], [4.352, 3.371, 7.756], [7.801, 2.488, 14.099], [10.084, 5.055, 5.748], [0.534, 0.724, 6.582], [9.724, 4.258, 10.23], [1.067, 7.062, 6.2], [3.366, 1.333, 12.176], [6.456, 4.142, 12.125], [8.748, 9.251, 8.332], [8.274, 3.358, 5.338], [9.363, 3.619, 7.778], [5.638, 2.512, 8.345], [3.928, 3.642, 11.085], [5.684, 7.044, 14.587], [3.531, 5.183, 12.951], [0.542, 4.338, 11.172], [4.597, 10.316, 5.78], [0.81, 0.624, 8.212], [6.348, 6.304, 9.085], [2.864, 2.428, 11.089], [3.258, 6.814, 12.827], [2.168, 0.381, 9.101], [7.698, 5.417, 9.08], [6.373, 1.486, 12.119], [1.588, 5.214, 10.285], [10.47, 7.543, 19.279], [6.511, 0.27, 15.837], [5.27, 3.895, 18.953], [2.002, 0.776, 24.229], [1.342, 10.382, 18.094], [5.374, 9.92, 18.127], [3.751, 7.175, 24.661], [3.751, 9.982, 24.601], [7.25, 9.984, 24.609], [7.252, 1.926, 24.659], [3.751, 4.733, 24.606], [2.528, 0.81, 19.274], [9.12, 6.287, 20.041], [3.759, 3.429, 21.024], [8.991, 4.779, 22.653], [9.768, 9.599, 18.653], [9.0, 7.501, 22.845], [9.0, 0.779, 24.231], [5.5, 10.027, 22.648], [7.186, 3.909, 20.993], [3.996, 6.708, 17.727], [9.001, 4.432, 20.401], [0.474, 1.738, 17.762], [2.001, 6.027, 24.233], [5.591, 7.854, 15.996], [4.379, 2.058, 17.209], [8.99, 10.028, 22.647], [7.325, 8.881, 21.006], [7.249, 4.735, 24.615], [5.5, 4.779, 22.652], [5.502, 0.778, 24.233], [3.613, 5.91, 20.817], [5.445, 5.005, 20.539], [3.995, 8.79, 20.776], [3.751, 1.923, 24.659], [0.252, 3.364, 23.133], [8.522, 0.57, 14.795], [2.07, 4.534, 20.483], [1.999, 4.775, 22.651], [0.282, 3.657, 20.97], [3.753, 8.613, 23.13], [2.002, 2.248, 22.842], [5.501, 7.5, 22.848], [1.998, 10.024, 22.646], [3.319, 7.387, 19.505], [7.482, 10.091, 17.55], [0.249, 9.983, 24.599], [0.252, 7.175, 24.659], [9.727, 6.853, 17.446], [8.598, 9.225, 15.846], [0.252, 8.612, 23.129], [5.169, 1.207, 20.402], [7.251, 3.369, 23.136], [8.902, 9.95, 20.564], [7.253, 7.177, 24.662], [3.752, 3.364, 23.133], [10.426, 8.671, 20.97], [5.612, 9.886, 20.312], [0.253, 1.924, 24.658], [9.0, 6.029, 24.236], [5.504, 2.251, 22.847], [9.81, 6.871, 14.699], [4.562, 0.294, 16.408], [5.502, 6.028, 24.237], [9.001, 2.252, 22.845], [0.25, 4.733, 24.604], [0.691, 8.608, 16.229], [3.936, 2.212, 19.28], [1.79, 8.554, 18.805], [2.001, 7.498, 22.844], [10.244, 3.736, 15.975], [7.251, 8.618, 23.133], [1.571, 9.693, 14.569], [9.726, 2.706, 17.21], [2.572, 10.307, 16.544], [5.198, 9.819, 12.065], [6.444, 2.797, 13.195], [9.11, 3.591, 18.552], [2.62, 9.344, 12.485], [8.566, 1.415, 16.714], [6.476, 5.639, 17.28], [2.874, 4.292, 15.295], [0.91, 7.731, 10.726], [8.789, 7.821, 12.787], [10.412, 0.577, 14.685], [0.851, 5.199, 14.546], [1.945, 7.058, 13.743], [9.712, 7.846, 16.103], [4.928, 3.056, 14.066], [7.351, 8.144, 18.005], [7.548, 0.376, 19.397], [4.167, 4.547, 17.212], [5.973, 7.097, 17.712], [1.461, 6.254, 19.639], [5.197, 5.455, 14.978], [5.644, 6.818, 19.556]]}, "structure_after_r2SCAN": {"cell_angstrom": [10.5, 10.5, 30.0], "elements": "O Si O O O O O O O O O O O Si Si Si O O Si Si O O O O Si Si O Si Si O Si O Si O O O O Si O Si Si O O O Si O O O O O Si O O O O O O O Si O Si O Si O O Si Si Si Si O O O Hf O O Hf Hf O O O O O O O O O O O O Hf O O O Hf O Hf O O O O O O Hf O Hf O O Hf Hf Hf O O Hf O O O Hf Hf O O O O Hf O Hf Hf O Hf O Hf O Hf O O Hf Hf O O O Hf O O O Hf Dy V O O V O O O O O O Dy O Dy O V O O O Dy V O O O", "tags": "011001110001000011001101111100011001001110000010100101100001111000110011111211222221112122211112112122211122112122221122112121221122211222111212111111111111111111111111", "positions_angstrom": [[9.02, 7.674, 6.22], [6.662, 10.369, 11.848], [3.222, 7.025, 11.197], [6.569, 7.898, 8.83], [5.704, 0.952, 7.871], [3.849, -0.008, 14.35], [7.739, 9.981, 13.006], [2.882, 1.734, 9.632], [7.184, 9.766, 6.282], [5.627, 4.313, 5.654], [6.888, 3.154, 7.538], [1.358, 2.928, 11.416], [9.786, 10.264, 6.179], [10.114, 6.482, 6.558], [3.222, 9.884, 6.5], [6.782, 3.162, 5.91], [8.403, 7.866, 10.719], [2.619, 3.812, 18.696], [4.653, 4.762, 6.919], [9.652, 3.538, 6.194], [5.539, 5.692, 10.378], [1.59, 10.124, 10.37], [3.261, 10.345, 8.052], [5.964, 2.938, 9.857], [4.039, 4.467, 14.277], [2.031, 6.731, 10.098], [0.087, 9.225, 12.642], [1.215, 9.083, 11.531], [9.175, 4.836, 8.816], [6.327, 1.685, 5.42], [5.993, 0.391, 6.348], [7.158, 10.098, 10.341], [3.835, 10.387, 12.75], [0.166, 2.249, 6.053], [3.303, 5.57, 6.495], [0.152, 4.92, 12.603], [5.41, 5.811, 7.885], [2.508, 6.942, 6.912], [4.515, 7.513, 13.521], [5.418, 4.142, 10.804], [7.781, 8.77, 9.564], [2.224, 7.022, 8.504], [3.272, 8.268, 6.42], [9.987, 6.098, 8.15], [8.67, 9.215, 6.71], [1.891, 0.118, 5.879], [7.067, 7.067, 13.878], [4.352, 3.371, 7.756], [7.729, 2.482, 14.117], [10.084, 5.055, 5.748], [0.534, 0.724, 6.582], [9.724, 4.262, 10.229], [1.067, 7.062, 6.2], [3.344, 1.318, 12.168], [6.431, 4.121, 12.136], [8.748, 9.251, 8.332], [8.274, 3.358, 5.338], [9.363, 3.619, 7.778], [5.638, 2.512, 8.345], [3.922, 3.637, 11.09], [5.652, 7.019, 14.598], [3.462, 5.172, 12.963], [0.546, 4.335, 11.17], [4.597, 10.316, 5.78], [0.81, 0.624, 8.212], [6.348, 6.304, 9.085], [2.858, 2.422, 11.088], [3.228, 6.811, 12.838], [2.168, 0.381, 9.101], [7.698, 5.417, 9.08], [6.323, 1.474, 12.114], [1.587, 5.206, 10.271], [10.468, 7.515, 19.29], [6.476, 0.251, 15.839], [5.275, 3.83, 18.943], [2.01, 0.737, 24.234], [1.315, 10.339, 18.079], [5.352, 9.882, 18.136], [3.759, 7.136, 24.666], [3.759, 9.943, 24.607], [7.258, 9.945, 24.614], [7.261, 1.886, 24.665], [3.76, 4.694, 24.612], [2.463, 0.792, 19.271], [9.138, 6.234, 20.03], [3.763, 3.397, 21.014], [8.999, 4.74, 22.658], [9.746, 9.569, 18.656], [9.008, 7.462, 22.851], [9.008, 0.74, 24.237], [5.508, 9.988, 22.653], [7.19, 3.867, 20.985], [3.98, 6.658, 17.727], [9.01, 4.39, 20.427], [0.474, 1.706, 17.665], [2.01, 5.988, 24.239], [5.532, 7.827, 16.002], [4.338, 2.014, 17.2], [8.998, 9.989, 22.653], [7.338, 8.844, 21.01], [7.257, 4.696, 24.62], [5.508, 4.74, 22.658], [5.51, 0.739, 24.238], [3.624, 5.88, 20.813], [5.433, 4.929, 20.54], [4.012, 8.742, 20.771], [3.759, 1.884, 24.664], [0.26, 3.325, 23.139], [8.467, 0.559, 14.799], [2.072, 4.518, 20.494], [2.007, 4.736, 22.656], [0.289, 3.613, 20.974], [3.761, 8.574, 23.136], [2.01, 2.209, 22.847], [5.51, 7.461, 22.853], [2.007, 9.985, 22.651], [3.31, 7.355, 19.503], [7.44, 10.079, 17.564], [0.257, 9.944, 24.604], [0.26, 7.136, 24.664], [9.737, 6.816, 17.437], [8.556, 9.221, 15.839], [0.26, 8.573, 23.135], [5.122, 1.174, 20.405], [7.259, 3.33, 23.142], [8.903, 9.927, 20.583], [7.261, 7.138, 24.667], [3.76, 3.325, 23.138], [10.412, 8.632, 20.969], [5.612, 9.867, 20.356], [0.261, 1.885, 24.664], [9.008, 5.99, 24.242], [5.512, 2.212, 22.853], [9.801, 6.902, 14.695], [4.528, 0.247, 16.418], [5.51, 5.989, 24.242], [9.01, 2.213, 22.85], [0.258, 4.694, 24.61], [0.623, 8.642, 16.248], [3.902, 2.169, 19.27], [1.786, 8.528, 18.798], [2.009, 7.459, 22.849], [10.194, 3.743, 15.959], [7.259, 8.578, 23.139], [1.543, 9.667, 14.567], [9.708, 2.688, 17.192], [2.552, 10.256, 16.531], [5.159, 9.796, 12.037], [6.382, 2.777, 13.206], [9.133, 3.53, 18.57], [2.591, 9.33, 12.478], [8.534, 1.403, 16.706], [6.455, 5.601, 17.242], [2.826, 4.288, 15.315], [0.898, 7.72, 10.714], [8.745, 7.857, 12.807], [10.352, 0.526, 14.662], [0.815, 5.206, 14.567], [1.924, 7.083, 13.76], [9.661, 7.838, 16.12], [4.864, 3.042, 14.064], [7.344, 8.111, 17.962], [7.522, 0.342, 19.42], [4.17, 4.504, 17.223], [5.961, 7.053, 17.715], [1.462, 6.236, 19.654], [5.154, 5.434, 14.967], [5.659, 6.746, 19.528]]}, "notes_on_the_results": {"known_limit": "Where our DFT code holds a lanthanide's 4f shell in the core, it uses pslibrary's PAW files with an added f projector. That projector was set by agreement with VASP, so a repeat in VASP isn't wholly independent. "}, "run_times": ["melt and quench of 2 cells with the learned potential PET-MAD, 64 runs (168 atoms): 2,543 to 5,725 s each on 4 vCPUs (AMD EPYC, Intel Xeon).", "r²SCAN relaxation in our DFT code, 128 runs (168 atoms): 115 to 1,198 s each on 16 vCPUs (AMD EPYC, Intel Xeon).", "HSE06 single point in our DFT code, 4 runs (168 atoms): 693 to 1,513 s each on 16 vCPUs (AMD EPYC, Intel Xeon)."]}